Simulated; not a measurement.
{"formula": "Tl2YNpSe4", "space_group": "P2/m", "property": "orbital make-up of the electronic states", "method": {"name": "r²SCAN+rVV10, with Löwdin's projections of the states", "program": "our DFT code", "known_error": "In our tests on 61 crystals, our DFT code and VASP agreed within 0.05 eV on a centre and 1 point on a share nine times in ten, but another choice of orbitals often changes a share by 10 to 60% of itself, and typically moves a centre by 0.1 eV, or by 0.3 for an early metal's d and 0.7 for a metal's p."}, "notes": ["Our DFT code projects the states on free atoms' orbitals, made orthogonal by Löwdin's method, and our own script averages over energy, so counts and shares are approximate.", "A shell's centre is the mean energy of the middle 80% of its filled states, over all its element's atoms, and its marks are the means around their 10% and 90% points. Its count includes its share of the bonds, so a formally empty shell has one too.", "Energies are from the valence-band top, and states are counted down to −12 eV, or −17 for Tl 6s, Tl 6p, Y 4d, Np 6d and Se 4p. A shell may have gaps between its marks, so its centre is a mean and needn't be a level. Weight in a distant band can pull a mark far out, and the centre too.", "In reality the 5f states of Np are much changed by spin–orbit coupling and by correlation, which are left out, so their figures are only a rough guide.", "The shares of the highest filled and the lowest empty state are means over any states that are degenerate with them. Those within 0.3 eV can differ, since a flatter band nearby can outweigh that state.", "The rest of the states lies in shells that aren't named, such as most elements' outer s, or in no orbital, as between the atoms. Most metals' empty p shells aren't projected on, so their neighbours' counts and shares take in part of that weight.", "The d shells of Y and Np are wide enough to take in part of the neighbours' states, so their weight in the filled states can be too high.", "These states are calculated without spin–orbit coupling, which would split Se 4p and Tl 6p.", "The remaining notes are on the crystal's structure and ground state.", "A partly filled 5f shell has several states in r²SCAN, and a calculation can end in one that is up to 0.1 eV per atom above the lowest, with another gap and another ranking of the magnetic orders.", "The ground state's moments on neptunium are the spins alone, without the orbital moments that spin–orbit coupling brings. The real moments on neptunium, and their order, may be quite different, or they may vanish.", "r²SCAN puts the filled 5f levels of neptunium too high and the empty ones too low, so the real gap may be much wider than r²SCAN's.", "With spin–orbit coupling a gap in r²SCAN+rVV10 is usually too narrow, so it needn't be nearer the real one than the gap without.", "r²SCAN+rVV10 can choose the wrong magnetic order, or give one to a crystal that really has none."], "structure": {"cell": {"a": 7.291, "b": 4.202, "c": 8.03, "beta": 107.56}, "sites": [["Tl", "1a", 0, 0, 0], ["Tl", "1e", 0.5, 0.5, 0], ["Y", "1f", 0, 0.5, 0.5], ["Np", "1g", 0.5, 0, 0.5], ["Se", "2m", 0.2301, 0, 0.707], ["Se", "2n", 0.2575, 0.5, 0.2908]], "relaxed_in": "r²SCAN+rVV10", "starting_structure": "a calculated one from the Alexandria database"}, "values": {"filled_shells": {"Tl 6s": {"electrons_per_atom": 1.9, "centre_eV": -5.27, "lower_mark_eV": -6.7, "upper_mark_eV": -1.9}, "Tl 6p": {"electrons_per_atom": 0.9, "centre_eV": null, "lower_mark_eV": null, "upper_mark_eV": -2.5}, "Y 4d": {"electrons_per_atom": 1.8, "centre_eV": null, "lower_mark_eV": null, "upper_mark_eV": -1.9}, "Np 6d": {"electrons_per_atom": 2.0, "centre_eV": null, "lower_mark_eV": null, "upper_mark_eV": -2.1}, "Np 5f": {"electrons_per_atom": 4.2, "centre_eV": -0.76, "lower_mark_eV": -2.1, "upper_mark_eV": -0.4}, "Se 4p": {"electrons_per_atom": 4.6, "centre_eV": -3.02, "lower_mark_eV": -4.7, "upper_mark_eV": -1.9}}, "shares_within_0.3_eV_of_the_valence_band_top_percent": {"Np 5f": 68, "Se 4p": 22, "Np 6d": 4, "Y 4d": 2, "Tl 6p": 2, "the rest": 1}, "shares_within_0.3_eV_of_the_conduction_band_bottom_percent": {"Np 5f": 58, "Y 4d": 14, "Np 6d": 12, "Tl 6p": 7, "Se 4p": 5, "the rest": 5}, "shares_of_the_highest_filled_state_percent": {"Np 5f": 67, "Se 4p": 28, "Y 4d": 3, "Tl 6p": 2, "the rest": 1}, "shares_of_the_lowest_empty_state_percent": {"Np 6d": 36, "Y 4d": 24, "Tl 6p": 12, "Se 4p": 10, "Np 5f": 3, "Tl 6s": 1, "the rest": 14}}, "ground_state": {"method": "r²SCAN+rVV10", "program": "our DFT code", "energy_above_hull_meV_per_atom": 3, "magnetic_order": "antiferromagnetic"}, "notes_on_the_results": {"notes": ["Part of Tl 6p lies far down, among the s bands, which pull its lower mark down to −13.1 eV, and can pull its centre too, which comes out at −5.04 eV, so neither is given as a value.", "Part of Y 4d lies far down, among the s bands, which pull its lower mark down to −11.6 eV, and can pull its centre too, which comes out at −3.81 eV, so neither is given as a value.", "Part of Np 6d lies far down, among the s bands, which pull its lower mark down to −13.2 eV, and can pull its centre too, which comes out at −4.46 eV, so neither is given as a value."]}, "run_times": {"this_property": ["Our DFT code, r²SCAN+rVV10 single point with density of states (16 atoms, 72 k-points, 364-point k-mesh for the density of states, spin-polarised): 2.9 min on 16 vCPUs (Intel Xeon)."]}}